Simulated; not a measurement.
{"formula": "Au4Sb", "space_group": "I4/m", "property": "Mössbauer parameters", "of": {"nucleus": "121Sb"}, "method": {"name": "r²SCAN", "program": "dft", "known_error": "In our tests its isomer shifts missed 16 measured ones by 0.5 mm/s on average, and its quadrupole couplings missed 83 measured ones of various elements, three of them Sb's, by 10% in the median."}, "notes": ["The parameters are for atoms at rest. Velocities are for the γ ray of 37.13 keV. The coupling is eQVzz, for the ground level's tabulated quadrupole moment Q of −543 mb (Stone, IAEA, INDC(NDS)-0833, 2021).", "The isomer shift is against InSb, from the density at the nucleus by a straight line that is fitted to the measured shifts of 16 sites. In our tests that line put InSb itself at +0.47 mm/s, and not at zero. How well it ranks similar crystals hasn't been tested.", "Spin–orbit coupling is left out, which can move the gradients at and beside Au and Sb. In our tests it moved some heavy elements' by next to nothing, and Bi's in Bi₂Se₃ by over half."], "caution": "Some of these results are doubtful; see the notes after them.", "values": {"sites": {"Sb": {"isomer_shift_mm_per_s": -4.11, "quadrupole_coupling_mm_per_s": 0.14, "Vzz_1e21_V_per_m2": -0.33, "asymmetry": 0, "Vzz_axis": "along c"}}}, "structure": {"cell": {"a": 6.841, "c": 4.067}, "sites": [["Au", "8h", 0.1922, 0.3945, 0], ["Sb", "2a", 0, 0, 0]], "relaxed_in": "r²SCAN", "starting_structure": "a calculated one from the Alexandria database"}, "ground_state": {"method": "r²SCAN", "program": "dft", "energy_above_hull_meV_per_atom": 107, "magnetic_order": "none"}, "notes_on_the_results": {"notes": ["At Sb, a coarser mesh of k-points changes the quadrupole coupling by 0.01 mm/s.", "By Löwdin's projections, Sb's valence shell holds 1.90 s and 3.44 p electrons, of which the p orbital along the axis of Vzz holds 1.13 electrons, and the two across it 1.16 each on average. These counts move charge from anions to cations, so they compare only between sites with like neighbours, and to about 0.03 electron. In our tests an imbalance of under 0.2 electron followed the gradient poorly. In a few test crystals an s electron was worth about −19 mm/s of shift, and a p electron +1."]}, "run_times": {"this_property": ["r²SCAN single point with electric field gradients (5 atoms, 4,320 k-points): 13 s on 16 vCPUs (AMD EPYC).", "r²SCAN single point with electric field gradients (5 atoms, 2,048 k-points): 21 s on 4 vCPUs (AMD EPYC).", "r²SCAN single point (5 atoms, 1,215 k-points): 23 s on 4 vCPUs (AMD EPYC).", "Together these used 6.4 vCPU-minutes."]}}